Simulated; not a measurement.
{"formula": "La3AlTiS7", "space_group": "P6_3", "property": "orbital make-up of the electronic states", "method": {"name": "r²SCAN, with Löwdin's projections of the states", "program": "our DFT code", "known_error": "In our tests on 61 crystals, our DFT code and VASP agreed within 0.05 eV on a centre and 1 point on a share nine times in ten, but another choice of orbitals often changes a share by 10 to 60% of itself, and typically moves a centre by 0.1 eV, or by 0.3 for an early metal's d and 0.7 for a metal's p."}, "notes": ["Our DFT code projects the states on free atoms' orbitals, made orthogonal by Löwdin's method, and our own script averages over energy, so counts and shares are approximate.", "A shell's centre is the mean energy of the middle 80% of its filled states, over all its element's atoms, and its marks are the means around their 10% and 90% points. Its count includes its share of the bonds, so a formally empty shell has one too.", "The shares of the highest filled and the lowest empty state are means over any states that are degenerate with them. Those within 0.3 eV can differ, since a flatter band nearby can outweigh that state.", "The rest of the states lies in shells that aren't named, such as most elements' outer s, or in no orbital, as between the atoms. Most metals' empty p shells aren't projected on, so their neighbours' counts and shares take in part of that weight.", "The d shell of La is wide enough to take in part of the neighbours' states, so its weight in the filled states can be too high.", "The f shell of La is empty in the free atom, so its count is mixed in from other states, and its weight in the filled states depends much on the projection.", "r²SCAN puts the empty f levels of La too low, so their share of the lowest empty states can be too high.", "The remaining notes are on the crystal's structure and ground state.", "r²SCAN can choose the wrong magnetic order, or give one to a crystal that really has none."], "caution": "The crystal's structure or ground state is in some doubt; see the notes after the results.", "structure": {"cell": {"a": 10.114, "c": 6.291}, "sites": [["La", "6c", 0.1485, 0.3773, 0], ["Al", "2b", "1/3", "2/3", 0.424], ["Ti", "2a", 0, 0, 0.324], ["S", "2b", "1/3", "2/3", 0.7793], ["S", "6c", 0.0921, 0.2277, 0.5767], ["S", "6c", 0.0994, 0.5765, 0.2812]], "relaxed_in": "r²SCAN", "starting_structure": "a calculated one from the Materials Project"}, "values": {"filled_shells": {"La 5d": {"electrons_per_atom": 1.7, "centre_eV": null, "lower_mark_eV": null, "upper_mark_eV": -2.4}, "La 4f": {"electrons_per_atom": 0.2, "centre_eV": -2.97, "lower_mark_eV": -4.5, "upper_mark_eV": -0.7}, "Al 3p": {"electrons_per_atom": 1.5, "centre_eV": null, "lower_mark_eV": null, "upper_mark_eV": -3.6}, "Ti 3d": {"electrons_per_atom": 2.8, "centre_eV": -2.04, "lower_mark_eV": -6.4, "upper_mark_eV": -0.1}, "S 3p": {"electrons_per_atom": 4.7, "centre_eV": -3.75, "lower_mark_eV": -5.4, "upper_mark_eV": -2.5}}, "shares_within_0.3_eV_of_the_valence_band_top_percent": {"Ti 3d": 70, "La 5d": 12, "S 3p": 9, "La 4f": 5, "the rest": 3}, "shares_within_0.3_eV_of_the_conduction_band_bottom_percent": {"Ti 3d": 64, "S 3p": 12, "La 5d": 12, "La 4f": 7, "the rest": 4}, "shares_of_the_highest_filled_state_percent": {"Ti 3d": 65, "S 3p": 13, "La 5d": 12, "La 4f": 6, "the rest": 3}, "shares_of_the_lowest_empty_state_percent": {"Ti 3d": 64, "La 5d": 13, "S 3p": 11, "La 4f": 7, "the rest": 4}, "other_spins_edge_below_the_valence_band_top_eV": 1.88, "other_spins_edge_above_the_conduction_band_bottom_eV": 0.26, "top_and_bottom_have_opposite_spins": false}, "ground_state": {"method": "r²SCAN", "program": "our DFT code", "energy_above_hull_meV_per_atom": 0, "magnetic_order": "ferromagnetic", "kind_of_order_is_decided_in_this_method": false}, "notes_on_the_results": {"notes": ["Part of La 5d lies far down, among the s bands, which pull its lower mark down to −12.8 eV, and can pull its centre too, which comes out at −4.88 eV, so neither is given as a value.", "Part of Al 3p lies far down, among the s bands, which pull its lower mark down to −13.4 eV, and can pull its centre too, which comes out at −7.65 eV, so neither is given as a value.", "Energies are from the valence-band top, and states are counted down to −12 eV, or −17 for La 5d, Al 3p, Ti 3d and S 3p. A shell may have gaps between its marks, so its centre is a mean and needn't be a level. Weight in a distant band can pull a mark far out, and the centre too.", "The remaining notes are on the crystal's structure and ground state.", "The crystal's relaxation moved far from the starting structure.", "The magnetic order is undecided, since the lowest states are too close to rank with confidence.", "A distortion to a lower symmetry strains the crystal by up to 0.5% and shifts atoms by up to 0.05 Å, which is averaged out in the structure that is given.", "Calculated moments can open a gap as narrow as this crystal's in one that is really a metal, as r²SCAN's do in TaSe₂, though a real gap may also be wider."]}, "run_times": {"this_property": ["Our DFT code, r²SCAN single point with density of states (24 atoms, 80 k-points, 441-point k-mesh for the density of states, spin-polarised): 4.2 min on 16 vCPUs (AMD EPYC)."]}}